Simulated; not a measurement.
{"material": "amorphous SiO₂/largely crystalline HfO₂ with an oxide layer of 75% Ga and 25% Y", "family": "dipole layers between amorphous silica and largely crystalline hafnia", "design": {"dopant": "Ga", "codopant": "Y", "share": 25}, "added_cations_1e14_per_cm2": {"Ga": 5.44, "Y": 1.81}, "method": "Learned potentials made this structure. NEP89 quenched the two films, and PET-MAD relaxed them, and then, with every mass set to 25 u, melted the middle of the stack at 5000 K, held it at 3200 K for 4.5 ps, cooled it to 1400 K in 9 ps and then to 100 K, and relaxed it. r²SCAN at 500 eV (PAW, Γ point, dipole correction) then relaxed it for up to 12 steps, towards 0.12 eV/Å. Atoms tagged 0 stayed where the potentials put them, and those tagged 2 moved as one body. The undoped stacks' and crystalline oxides' values were calculated beforehand in the DFT code, with the same PAW files. A threshold shift is the vacuum step of a blank, which is the same stack with a layer of HfO₂, less this stack's.", "check_against_measurements": "This method missed its check: for six elements, differences between mean shifts were 0.32 V off, where 0.25 was allowed and predicting no change gives 0.44. That supports a large change's direction, and not its size. The other quantities are unchecked. No measured shift was compared for Ga. Measured with Y alone, in other stacks: −0.14 V for 0.1 nm of its oxide, and −0.22 V for 0.7 nm (Zheng et al., IEEE Transactions on Electron Devices, 2022).", "limits": "There is no silicon channel, gate metal or fixed charge, and the layer was put at the interface by hand. The potentials have no explicit long-range electrostatics. PET-MAD's energies favour large dipoles more than r²SCAN's do, so it probably exaggerates differences between layers. The slab's free faces can set its gap. The melt's height is fixed by an assumed volume for each oxide, which the added thickness mostly repeats.", "note": "This is one small glass. Its step scatters from glass to glass by 0.6 to 1.2 V, depending on the layer, so only the mean of many is a prediction. A state's shares are as the DFT code divides it among the atoms, and another division would give other shares.", "zero_of_the_shifts": "The blank only adds HfO₂ to HfO₂, which should shift nothing, yet its vacuum step lies 0.26 ± 0.05 V from that of the stack with no layer, for an unknown cause. So the zero of these shifts is unsure by about that much, and those from the blank were mostly more negative than the measured ones. This layer's mean shift is negative from the blank and positive from the stack with no layer, so the calculation doesn't show which way it moves a threshold.", "threshold_shift_of_all_cells_V": {"mean": -0.03, "standard_error": 0.063, "cells": 128, "mean_from_the_stack_with_no_layer": 0.234}, "r2SCAN": {"vacuum_step_hafnia_less_silica_eV": -1.131, "slab_gap_eV": 4.242, "highest_filled_state_shares": {"O": 0.95, "Si": 0.01, "Hf": 0.01, "Ga": 0.02, "Y": 0.0}, "lowest_empty_state_shares": {"O": 0.54, "Si": 0.05, "Hf": 0.07, "Ga": 0.22, "Y": 0.12}, "threshold_shift_V": -0.418, "largest_force_left_eV_per_angstrom": 0.075, "dopants": {"Ga": {"effective_coordination_number": 4.13, "oxygen_bond_angstrom": 1.879, "share_of_its_oxygens_on_Si": 0.43, "share_of_its_oxygens_on_Hf": 0.57}, "Y": {"effective_coordination_number": 4.34, "oxygen_bond_angstrom": 2.224, "share_of_its_oxygens_on_Si": 0.6, "share_of_its_oxygens_on_Hf": 0.3}}, "Si_O_Si_bridges": 40, "oxygens_on_one_Si": 16, "O_O_bonds": 0}, "structure_from_the_learned_potentials": {"cell_angstrom": [10.5, 10.5, 29.0], "elements": "O O Si O O O O O O O Si O O O Si Si O O Si Si O O Si Si O O Si O Si Si O Si Si Si Si Si O Si Si O Si O Si O O O O O Si O O O O O O Si O O O O O O O Si O O Si O O O O O Hf O O Hf O O O O O Hf Hf Hf O Hf O O O O Hf O O O Hf O O Hf Hf O O O O O O O Hf O O O Hf Hf Hf O O O O O O O O Hf O O O Hf Hf Hf O Hf O Hf O O Hf O O O O Hf Hf Hf O O O O Ga Y O Y O O Ga Ga O O O O Ga O Ga O Ga O", "tags": "01011101001011010000100101111100011100000000010100001111011111011111100021121221221111222221221111221121121221112112212122112112122221121122122111111111111111111111", "positions_angstrom": [[8.918, 8.432, 8.509], [3.607, 1.203, 11.505], [9.775, 1.052, 7.275], [8.191, 10.324, 10.183], [9.685, 1.598, 14.256], [5.915, 0.175, 11.121], [4.837, 8.443, 8.107], [1.668, 2.052, 16.166], [6.283, 1.078, 8.723], [0.777, 1.049, 6.688], [9.282, 8.128, 12.817], [5.702, 6.305, 5.678], [0.371, 9.684, 10.137], [4.995, 6.665, 10.142], [7.134, 6.383, 6.551], [2.83, 6.182, 15.662], [3.78, 4.45, 5.424], [2.109, 9.531, 5.563], [1.842, 8.138, 6.404], [5.511, 2.351, 8.077], [0.04, 9.212, 13.01], [2.535, 3.349, 7.377], [4.111, 5.93, 6.074], [8.033, 3.94, 10.63], [6.579, 3.515, 7.854], [4.088, 9.335, 12.526], [0.602, 0.874, 9.995], [4.04, 4.906, 11.834], [8.261, 1.627, 15.054], [9.276, 9.147, 9.954], [4.159, 5.885, 7.698], [8.142, 3.76, 7.576], [2.794, 3.078, 8.946], [2.95, 1.58, 12.911], [2.532, 4.35, 11.656], [10.274, 5.099, 12.753], [8.94, 2.442, 6.976], [2.239, 0.499, 6.261], [9.228, 8.556, 6.918], [8.087, 7.658, 6.149], [5.133, 6.892, 8.541], [8.111, 5.044, 6.551], [3.501, 2.99, 6.113], [4.367, 2.756, 9.146], [4.866, 2.257, 6.603], [0.186, 1.451, 11.43], [2.849, 6.98, 5.755], [6.689, 4.834, 10.983], [3.508, 9.333, 8.436], [3.264, 0.193, 7.542], [6.653, 6.576, 8.093], [2.259, 8.384, 7.973], [8.974, 8.143, 11.202], [1.267, 5.286, 12.059], [4.063, 1.594, 14.098], [4.369, 10.29, 11.275], [0.204, 7.961, 6.461], [2.342, 4.152, 10.046], [7.543, 2.363, 10.728], [5.706, 6.628, 12.778], [8.243, 8.551, 13.94], [2.374, 3.076, 12.687], [8.663, 4.085, 9.087], [7.021, 0.91, 10.192], [3.579, 9.649, 9.998], [6.956, 1.238, 14.196], [5.401, 5.754, 11.464], [1.868, 1.718, 9.38], [9.2, 4.375, 11.715], [9.102, 10.183, 6.666], [2.8, 1.732, 5.33], [9.939, 0.973, 8.895], [10.308, 8.028, 23.243], [5.074, 10.346, 20.018], [8.639, 2.618, 19.752], [6.807, 2.781, 23.246], [1.432, 5.158, 19.949], [1.56, 4.074, 23.617], [3.307, 1.305, 21.856], [7.053, 7.466, 18.002], [10.306, 9.28, 21.66], [3.308, 2.779, 23.243], [5.095, 1.121, 18.339], [10.333, 8.938, 19.562], [1.677, 7.878, 19.417], [0.311, 3.542, 15.958], [8.558, 1.635, 23.67], [3.307, 6.556, 21.858], [6.809, 6.555, 21.857], [8.556, 9.324, 23.618], [8.558, 5.443, 22.145], [6.824, 2.185, 18.097], [10.308, 6.558, 21.854], [1.556, 1.633, 23.668], [1.488, 1.142, 18.114], [5.041, 2.634, 19.832], [0.236, 4.744, 17.616], [10.343, 3.737, 19.434], [3.308, 8.03, 23.245], [5.057, 1.633, 23.669], [10.386, 10.305, 18.073], [7.096, 6.323, 15.429], [10.307, 1.307, 21.857], [3.2, 10.446, 18.085], [3.367, 5.349, 18.209], [5.058, 6.883, 23.67], [5.171, 6.225, 18.098], [6.807, 9.279, 21.661], [10.307, 4.03, 21.663], [6.736, 4.854, 17.842], [6.751, 8.944, 19.571], [8.538, 1.066, 18.277], [6.809, 8.028, 23.244], [1.519, 10.396, 20.038], [5.34, 3.853, 15.577], [5.053, 4.074, 23.618], [8.554, 4.075, 23.62], [1.89, 6.968, 16.691], [6.808, 1.306, 21.858], [4.46, 6.48, 16.044], [8.56, 6.883, 23.67], [5.057, 0.193, 22.145], [10.162, 2.332, 17.747], [1.579, 2.602, 19.529], [3.307, 4.029, 21.66], [3.334, 3.86, 19.528], [6.83, 3.656, 19.546], [1.556, 0.194, 22.142], [5.216, 5.194, 19.955], [5.057, 5.444, 22.145], [5.057, 9.324, 23.618], [8.556, 0.194, 22.144], [6.807, 4.028, 21.662], [4.839, 7.905, 19.194], [3.213, 9.137, 19.594], [1.556, 9.324, 23.616], [10.062, 7.316, 18.184], [8.603, 5.119, 19.876], [3.308, 9.278, 21.66], [10.308, 2.779, 23.246], [3.75, 2.812, 15.837], [1.557, 5.444, 22.145], [1.556, 6.883, 23.67], [8.515, 10.411, 19.959], [6.775, 10.13, 17.994], [8.502, 7.961, 20.082], [8.508, 6.599, 18.814], [2.198, 8.572, 13.086], [9.871, 6.64, 13.074], [7.66, 8.707, 16.001], [4.907, 1.083, 16.328], [2.744, 6.936, 14.227], [6.981, 4.519, 15.952], [5.609, 7.058, 14.537], [10.441, 4.36, 14.183], [1.883, 0.445, 13.407], [3.561, 2.58, 17.869], [8.392, 0.492, 16.236], [1.279, 6.323, 18.289], [8.34, 3.196, 15.7], [5.465, 0.333, 14.751], [2.442, 4.544, 15.629], [0.057, 0.613, 13.03], [5.701, 8.969, 15.067]]}, "structure_after_r2SCAN": {"cell_angstrom": [10.5, 10.5, 29.0], "elements": "O O Si O O O O O O O Si O O O Si Si O O Si Si O O Si Si O O Si O Si Si O Si Si Si Si Si O Si Si O Si O Si O O O O O Si O O O O O O Si O O O O O O O Si O O Si O O O O O Hf O O Hf O O O O O Hf Hf Hf O Hf O O O O Hf O O O Hf O O Hf Hf O O O O O O O Hf O O O Hf Hf Hf O O O O O O O O Hf O O O Hf Hf Hf O Hf O Hf O O Hf O O O O Hf Hf Hf O O O O Ga Y O Y O O Ga Ga O O O O Ga O Ga O Ga O", "tags": "01011101001011010000100101111100011100000000010100001111011111011111100021121221221111222221221111221121121221112112212122112112122221121122122111111111111111111111", "positions_angstrom": [[8.918, 8.432, 8.509], [3.584, 1.241, 11.319], [9.775, 1.052, 7.275], [8.209, 10.331, 10.18], [9.719, 1.656, 14.181], [5.934, 0.201, 11.102], [4.837, 8.443, 8.107], [1.675, 2.03, 15.904], [6.283, 1.078, 8.723], [0.777, 1.049, 6.688], [9.298, 8.164, 12.753], [5.702, 6.305, 5.678], [0.408, 9.702, 10.122], [4.95, 6.666, 10.119], [7.134, 6.383, 6.551], [2.793, 6.188, 15.364], [3.78, 4.45, 5.424], [2.109, 9.531, 5.563], [1.842, 8.138, 6.404], [5.511, 2.351, 8.077], [0.068, 9.228, 12.962], [2.535, 3.349, 7.377], [4.111, 5.93, 6.074], [8.004, 3.951, 10.6], [6.579, 3.515, 7.854], [4.149, 9.506, 12.58], [0.602, 0.899, 9.984], [4.009, 4.907, 11.794], [8.204, 1.652, 14.829], [9.304, 9.167, 9.929], [4.159, 5.885, 7.698], [8.142, 3.76, 7.576], [2.794, 3.078, 8.946], [2.921, 1.628, 12.72], [2.488, 4.412, 11.57], [10.254, 5.164, 12.634], [8.94, 2.442, 6.976], [2.239, 0.499, 6.261], [9.228, 8.556, 6.918], [8.087, 7.658, 6.149], [5.133, 6.892, 8.541], [8.111, 5.044, 6.551], [3.501, 2.99, 6.113], [4.367, 2.756, 9.146], [4.866, 2.257, 6.603], [0.133, 1.479, 11.391], [2.849, 6.98, 5.755], [6.636, 4.805, 10.918], [3.508, 9.333, 8.436], [3.264, 0.193, 7.542], [6.653, 6.576, 8.093], [2.259, 8.384, 7.973], [9.024, 8.136, 11.142], [1.232, 5.375, 11.922], [4.093, 1.691, 13.828], [4.391, 10.342, 11.232], [0.204, 7.961, 6.461], [2.331, 4.218, 9.96], [7.556, 2.368, 10.717], [5.7, 6.667, 12.655], [8.22, 8.641, 13.797], [2.279, 3.096, 12.52], [8.663, 4.085, 9.087], [7.046, 0.923, 10.179], [3.578, 9.577, 10.027], [6.952, 1.242, 13.909], [5.373, 5.735, 11.406], [1.86, 1.739, 9.37], [9.159, 4.443, 11.645], [9.102, 10.183, 6.666], [2.8, 1.732, 5.33], [9.939, 0.973, 8.895], [10.267, 7.979, 22.932], [5.028, 10.306, 19.709], [8.605, 2.584, 19.464], [6.766, 2.732, 22.934], [1.383, 5.124, 19.65], [1.52, 4.025, 23.306], [3.267, 1.256, 21.544], [6.999, 7.425, 17.754], [10.265, 9.231, 21.348], [3.267, 2.73, 22.932], [5.058, 1.091, 18.028], [10.29, 8.894, 19.255], [1.642, 7.846, 19.091], [0.256, 3.457, 15.708], [8.517, 1.586, 23.358], [3.267, 6.507, 21.546], [6.768, 6.506, 21.546], [8.515, 9.275, 23.306], [8.517, 5.394, 21.833], [6.788, 2.151, 17.815], [10.268, 6.509, 21.542], [1.516, 1.584, 23.356], [1.442, 1.083, 17.804], [5.004, 2.587, 19.555], [0.206, 4.703, 17.336], [10.316, 3.7, 19.145], [3.267, 7.98, 22.933], [5.016, 1.584, 23.358], [10.336, 10.248, 17.753], [7.092, 6.354, 15.223], [10.266, 1.258, 21.546], [3.162, 10.423, 17.775], [3.309, 5.337, 17.921], [5.017, 6.834, 23.358], [5.123, 6.199, 17.82], [6.766, 9.23, 21.35], [10.266, 3.981, 21.352], [6.7, 4.835, 17.579], [6.699, 8.894, 19.285], [8.499, 1.044, 18.014], [6.768, 7.979, 22.933], [1.471, 10.357, 19.722], [5.331, 3.898, 15.308], [5.013, 4.025, 23.307], [8.513, 4.026, 23.308], [1.811, 6.955, 16.363], [6.767, 1.257, 21.546], [4.405, 6.512, 15.803], [8.519, 6.834, 23.358], [5.017, 0.144, 21.833], [10.123, 2.282, 17.463], [1.557, 2.564, 19.198], [3.266, 3.98, 21.348], [3.302, 3.826, 19.218], [6.782, 3.612, 19.252], [1.516, 0.145, 21.831], [5.164, 5.151, 19.654], [5.016, 5.395, 21.834], [5.016, 9.274, 23.306], [8.515, 0.145, 21.833], [6.766, 3.979, 21.35], [4.785, 7.871, 18.908], [3.172, 9.109, 19.282], [1.515, 9.275, 23.304], [10.01, 7.285, 17.877], [8.571, 5.083, 19.586], [3.267, 9.229, 21.349], [10.267, 2.73, 22.934], [3.753, 2.856, 15.557], [1.516, 5.395, 21.834], [1.516, 6.834, 23.358], [8.492, 10.368, 19.668], [6.755, 10.086, 17.719], [8.466, 7.922, 19.792], [8.471, 6.554, 18.524], [2.215, 8.597, 12.817], [9.86, 6.679, 13.039], [7.652, 8.732, 15.854], [4.896, 1.069, 16.022], [2.745, 6.96, 13.93], [6.963, 4.556, 15.696], [5.597, 7.121, 14.388], [10.42, 4.369, 14.008], [1.9, 0.468, 13.237], [3.586, 2.587, 17.568], [8.315, 0.506, 15.989], [1.24, 6.292, 17.969], [8.276, 3.209, 15.467], [5.438, 0.306, 14.435], [2.457, 4.554, 15.315], [0.066, 0.621, 12.978], [5.711, 8.977, 14.901]]}, "run_times": ["melt and quench of 2 cells with the learned potential PET-MAD, 64 runs (164 atoms): 2,656 to 9,174 s each on 4 vCPUs (AMD EPYC, Intel Xeon).", "r²SCAN relaxation, 128 runs (164 atoms): 116 to 869 s each on 16 vCPUs (AMD EPYC, Intel Xeon).", "HSE06 single point, 4 runs (164 atoms): 796 to 1,583 s each on 16 vCPUs (Intel Xeon)."]}